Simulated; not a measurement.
{"step": "AlHBr2* → AlBr2* + H*", "face": "Al₃Ti(110)", "about": "Part of a network of reactions for the thermal atomic layer deposition of Al3Ti on itself. The slab was cut from the crystal at rev-vdW-DF2's lattice (a = 3.833, c = 8.610 Å), and is 8.1 Å thick, with its lowest 57% of atoms held and Al outermost. In rev-vdW-DF2 it had the lowest surface energy of 23 endings of 9 low-index faces that aren't polar, each in its smallest cell, at chemical potentials midway between those of the film's equilibria with its two neighbouring solids. In rev-vdW-DF2's tests of this slab with Cl, CO and an adatom, a finer k-mesh than the energies' moved an energy of adsorption by up to 0.03 eV (1.9%), a wider cell (where the site was the same) by 0.007 eV (0.5%), and more held layers by 0.07 eV (4.5%), where the percentages are of those energies' mean size.", "method": "Plane-wave PAW DFT in our DFT code. rev-vdW-DF2 made the structures and vibrations, from starts that learned potentials proposed, and r²SCAN+rVV10, optB88-vdW and RPBE are single points on those structures. optB88-vdW is close kin to rev-vdW-DF2, so their agreement shows little, and RPBE has no dispersion, so it binds large fragments too weakly. A star marks what is adsorbed. Each fragment is alone in its cell on a clean face, where a film that grows is crowded and rough. Energies are electronic, with no zero-point energy unless they say so. The slab is Al66Ti18, with its lowest 48 atoms held, in a cell of 1.40 nm² by 25 Å, with a dipole correction. Its k-mesh is 2×2 shifted for structures and 3×3 shifted for energies, which are extrapolated from a Gaussian smearing of 0.2 eV. Each energy had a search for lower electronic states. rev-vdW-DF2's also tested for a magnet, and the other methods have spin only where it found one. Wavenumbers are with the slab held still, so by the reduced mass the stretch of a bond to one of its atoms is too low, by up to about half where that atom is much the lighter. Reactants and products are each at their lowest found, and apart, from runs that aren't among those timed here. Free molecules and solids were relaxed in rev-vdW-DF2 too, in cells and meshes of their own, and each method has one cutoff for them and the slab. Atoms count as bonded within 1.22 times the sum of their covalent radii plus 0.1 Å, and hollows of different stacking aren't told apart.", "search": "The learned potential PET-MAD began 18 scans and 40 guesses with the bonds half made, and refined the lowest, which it also tried at 24 other places. Another learned potential climbed from 32 copies of the lowest tops. DFT tried 4 of the lowest paths, and a lower one may exist. Moves between sites and conformers are taken to be faster than the step. One calculator jumped between all these structures, which is the likely cause of any warning on its trajectory's energy.", "known_errors": ["Against 15 barriers of small molecules on Ru, Rh, Ir and NiAl, derived from measurements (three are those of functionals that match molecular beams, one of them RPBE), the mean absolute error was 0.41 eV (46% of the mean size) in rev-vdW-DF2, 0.50 (55%) in r²SCAN+rVV10, 0.35 (39%) in optB88-vdW and 0.16 (18%) in RPBE. On average rev-vdW-DF2 put the 7 from the gas 0.56 eV (77%) too low, the 5 splittings on the surface 0.29 eV (31%) too low and the 3 recombinations 0.28 eV (22%) too high. In rev-vdW-DF2, 29 differences between them of over 0.2 eV (0.87 on average) were 58% off, and 86% had the right sign. So rev-vdW-DF2 missed our pass mark (0.2 eV and 25%, with differences under 50% off and 85% right in sign). RPBE met it. Trends between faces are barely tested. No measured case had a halogen, a precursor or a large ligand, or was on Mo or a silicide.", "In all 26 whole reactions that were checked against tabulated enthalpies (of metal halides, carbonyls and RuO₄), all four methods put the way from the gaseous precursor to the film too far uphill, by a mean 1.6 to 1.9 eV a molecule (47% to 57% of the mean size). Their spread doesn't show this error, and how it's shared among the steps is unknown.", "A random 162 steps were searched again on PET-MAD alone, about three times as hard and from another seed. In rev-vdW-DF2 its top was over 0.1 eV lower (about 14% of a typical barrier) in 24, and that much higher in 11. Only 10 of the lower ones were converged saddles that lead to the products, and those were at most 0.5 eV lower.", "As a test of the program alone, VASP made r²SCAN+rVV10 single points on the same structures for 1099 steps of smaller fragments without spin. Its barriers differed from our DFT code's by a mean 0.004 eV (0.6% of their mean size), and by at most 0.03."], "outcome": "The top is a saddle that was converged on DFT's forces, with a negative curvature along its mode. DFT relaxations from its two sides gave the structures before and after it. Those could stop at 0.05 eV/Å, so either may be a shelf and no true minimum.", "top_above_the_reactants_eV": {"rev-vdW-DF2": 0.4, "r²SCAN+rVV10": 0.44, "optB88-vdW": 0.41, "RPBE": 0.39, "range": "0.05 eV, 12% of their mean size (0.04 eV without RPBE)"}, "top_above_the_free_molecule_eV": {"rev-vdW-DF2": -1.72, "r²SCAN+rVV10": -1.84, "optB88-vdW": -1.65, "RPBE": -1.0, "range": "0.84 eV, 54% of their mean size (0.19 eV without RPBE)", "signs": "agree"}, "reaction_energy_eV": {"rev-vdW-DF2": 0.01, "r²SCAN+rVV10": 0.04, "optB88-vdW": 0.05, "RPBE": 0.07, "range": "0.06 eV, of values near zero (0.04 eV without RPBE)", "signs": "too near zero to tell"}, "rates": {"about": "By transition-state theory, at kT/h over the highest in free energy of the top and the two sides, with no tunnelling, diffusion or count of equivalent paths. Where two fragments meet, a constant is per site, and is to be multiplied by both coverages. The adsorbate's atoms vibrate harmonically on a rigid slab, with imaginary modes and those under 50 cm⁻¹ raised to that, which understates the entropy of what is loosely bound.", "°C": [200, 300, 400], "forward": {"rev-vdW-DF2_zero_point_change_to_the_top_eV": -0.07, "rev-vdW-DF2_prefactor_over_the_top_at_300_°C_per_s": "1.7e+13", "log10_rate_constant_per_s": {"rev-vdW-DF2": [9.6, 10.3, 10.8], "r²SCAN+rVV10": [9.2, 10.0, 10.5], "optB88-vdW": [9.5, 10.2, 10.7], "RPBE": [9.8, 10.4, 10.9], "range": [0.6, 0.4, 0.4], "range_without_RPBE": [0.4, 0.3, 0.3]}}, "backward": {"rev-vdW-DF2_zero_point_change_to_the_top_eV": -0.05, "rev-vdW-DF2_prefactor_over_the_top_at_300_°C_per_s": "1.2e+13", "log10_rate_constant_per_s": {"rev-vdW-DF2": [9.5, 10.2, 10.7], "r²SCAN+rVV10": [9.3, 10.0, 10.6], "optB88-vdW": [9.7, 10.4, 10.8], "RPBE": [10.2, 10.7, 11.1], "range": [0.9, 0.7, 0.5], "range_without_RPBE": [0.4, 0.4, 0.2]}}, "from_the_gas": {"about": "Of an ideal gas that is trapped at every collision, and then either leaves or takes this step, on 15 sites a nm².", "collisions_per_site_and_s_at_10_Pa": [5900.0, 5400.0, 4900.0], "log10_chance_per_collision": {"rev-vdW-DF2": [0.0, 0.0, 0.0], "r²SCAN+rVV10": [0.0, 0.0, 0.0], "optB88-vdW": [0.0, 0.0, 0.0], "RPBE": [0.0, 0.0, 0.0], "range": [0.0, 0.0, 0.0], "range_without_RPBE": [0.0, 0.0, 0.0]}}}, "in_rev-vdW-DF2": {"apart": {"AlHBr2*": "Al to 4 Al and 1 Ti; Br to 1 Al (×2); H to 1 Al", "AlBr2*": "Al to 4 Al and 1 Ti; Br to 1 Al (×2)", "H*": "H to 2 Al and 1 Ti"}, "along_the_path": {"before": {"eV_against_the_top_on_the_structures_mesh": -0.41, "parting_Al1–H4_Å": 1.8, "bonded": "Al to 4 Al and 1 Ti; Br to 1 Al (×2); H to 1 Al"}, "top": {"eV_against_the_top_on_the_structures_mesh": 0.0, "parting_Al1–H4_Å": 2.84, "bonded": "Al to 4 Al and 1 Ti; Br to 1 Al (×2); H to 1 Al"}, "after": {"eV_against_the_top_on_the_structures_mesh": -0.1, "parting_Al1–H4_Å": 3.41, "bonded": "Al to 4 Al and 1 Ti; Br to 1 Al (×2); H to 2 Al"}}, "at_the_top": {"bonds_to_the_slab_Å": {"Al1–Ti(s)": [2.59], "Al1–Al(s)": [2.81, 2.87, 2.89, 2.93], "Br2–Al(s)": [2.79], "Br3–Al(s)": [2.77], "H4–Al(s)": [1.68]}, "own_bonds_Å": {"Al1–Br2": 2.41, "Al1–Br3": 2.41}, "bader_charge_e": -1.44, "bader_charges_e": {"Al1": 0.86, "Br2": -0.79, "Br3": -0.79, "H4": -0.73}, "work_function_eV": {"clean": 4.3, "with_it": 4.56}, "d_band_centre_of_the_bonded_atoms_when_clean_eV": 1.23, "largest_move_of_a_slab_atom_Å": 0.1, "wavenumbers_cm-1": "482i 35 36 41 79 89 126 160 332 338 410 1464", "structure_Å": "Al1 0.00 0.00 1.29; Br2 1.34 -1.39 2.74; Br3 -1.23 1.50 2.72; H4 -2.19 -1.81 1.43; Ti(s) 0.07 0.03 -1.30; Al(s) -1.30 -2.14 0.04; Al(s) 1.44 2.17 -0.04; Al(s) 1.48 -2.16 0.07; Al(s) -1.35 2.21 0.04"}}, "notes": ["No barrier was sought between the gas and its adsorbed state."], "run_times": ["a search for a fragment's poses with the learned potential PET-MAD (88 atoms): 415 s on 16 vCPUs (AMD EPYC).", "a search for a step's saddles with the learned potential PET-MAD (88 atoms): 471 s on 16 vCPUs (AMD EPYC).", "rev-vdW-DF2 search for a saddle and its ends in our DFT code, with the learned potential PET-MAD choosing the steps, 2 runs (88 atoms): 462 to 729 s each on 16 vCPUs (Intel Xeon).", "rev-vdW-DF2 relaxation of a slab in our DFT code (84 atoms): 22 s on 16 vCPUs (AMD EPYC).", "rev-vdW-DF2 single point on a slab in our DFT code, with a search for lower electronic states, 3 runs (84 to 88 atoms): 16 to 245 s each on 16 vCPUs (AMD EPYC, Intel Xeon).", "r²SCAN+rVV10 single point on a slab in our DFT code, with a search for lower electronic states, 2 runs (84 to 88 atoms): 87 to 91 s each on 16 vCPUs (AMD EPYC).", "optB88-vdW single point on a slab in our DFT code, with a search for lower electronic states, 2 runs (84 to 88 atoms): 23 to 28 s each on 16 vCPUs (AMD EPYC).", "RPBE single point on a slab in our DFT code, with a search for lower electronic states, 2 runs (84 to 88 atoms): 21 to 65 s each on 16 vCPUs (AMD EPYC, Intel Xeon).", "searches for saddles and their ends with a learned potential, and not DFT (88 atoms): 26 s on one shared H100.", "rev-vdW-DF2 force constants of an adsorbate by finite differences in our DFT code (88 atoms): 326 s on 16 vCPUs (Intel Xeon)."]}